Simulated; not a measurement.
{"formula": "Ce2(CN2)NCl", "space_group": "Cmmm", "property": "electric field gradients and quadrupole couplings", "method": {"name": "r²SCAN", "program": "dft", "known_error": "In our tests on 74 crystals, none a known magnet or with a U, 83 quadrupole couplings lay typically 10% from the measured ones, but small ones can be far off, and in four salts with nearly degenerate d orbitals Fe's Mössbauer splittings were mostly 1.6 to 3 times too large."}, "notes": ["The gradients are for atoms at rest. Vzz is the tensor's principal value of largest size. A coupling is the size of eQVzz/h, for the isotope's tabulated quadrupole moment Q (Stone, IAEA, INDC(NDS)-0833, 2021). A site's number counts its element's sites in the structure's order.", "Spin–orbit coupling is left out, which can move the gradients at and beside Ce. In our tests it moved some heavy elements' by next to nothing, and Bi's in Bi₂Se₃ by over half.", "The gradients are those of the magnetic state, whose order, uneven filling of the orbitals or slight distortion can give a site a gradient or an asymmetry that the structure's symmetry forbids. Where it makes a site's atoms differ, the largest is given. An NQR line leaves out the hyperfine field of that order, which would split it.", "The remaining notes are on the crystal's structure and ground state.", "r²SCAN leaves the 4f electron of trivalent Ce at the Fermi level, which can make an insulator a metal. A partly filled 4f shell has several states in r²SCAN, and a calculation can end in one that is up to 0.1 eV per atom above the lowest.", "Beside the open 4f shell of trivalent Ce, Eu or Yb, the gap in r²SCAN usually opens at the 4f levels, and was 4 to 8 times too narrow in our tests on five oxides.", "r²SCAN can choose the wrong magnetic order, or give one to a crystal that really has none."], "caution": "The crystal's structure or ground state is in some doubt; see the notes after the results.", "structure": {"cell": {"a": 9.445, "b": 13.356, "c": 3.887}, "sites": [["Ce", "4g", 0.2101, 0, 0], ["Ce", "4j", 0, 0.3649, 0.5], ["C", "4e", 0.25, 0.25, 0], ["N", "4h", 0.3438, 0, 0.5], ["N", "8p", 0.173, 0.3238, 0], ["Cl", "4j", 0, 0.1232, 0.5]], "relaxed_in": "r²SCAN", "starting_structure": "a measured one from the Crystallography Open Database"}, "values": {"sites": {"Ce1": {"Vzz_1e21_V_per_m2": null}, "Ce2": {"Vzz_1e21_V_per_m2": null}, "C": {"Vzz_1e21_V_per_m2": -4.0, "asymmetry": 0.05}, "N1": {"Vzz_1e21_V_per_m2": 0.79, "asymmetry": 0.17, "isotope": "14N", "quadrupole_coupling_size_MHz": 0.392, "highest_NQR_line_MHz": 0.31}, "N2": {"Vzz_1e21_V_per_m2": 1.43, "asymmetry": 0.25, "isotope": "14N", "quadrupole_coupling_size_MHz": 0.709, "highest_NQR_line_MHz": 0.576}, "Cl": {"Vzz_1e21_V_per_m2": 1.32, "asymmetry": 0.15, "Vzz_axis": "at 50° to its shortest bond (to Ce)", "isotope": "35Cl", "quadrupole_coupling_size_MHz": 2.62, "highest_NQR_line_MHz": 1.31}}}, "ground_state": {"method": "r²SCAN", "program": "dft", "energy_above_hull_meV_per_atom": 0, "magnetic_order": "ferromagnetic", "kind_of_order_is_decided_in_this_method": false}, "notes_on_the_results": {"notes": ["In 10²¹ V/m², Vzz comes out as −11.7 (asymmetry 0.10) at Ce1 and +7.09 (asymmetry 0.79) at Ce2. That isn't given as a value, since the f shell may be partly filled, and this calculation can't be relied on for which of its orbitals are filled.", "By Löwdin's projections, Cl's p orbital along the axis of Vzz holds 1.83 electrons, and the two across it 1.84 each on average. These counts move charge from anions to cations, so they compare only between sites with like neighbours, and to about 0.03 electron. In our tests an imbalance of under 0.2 electron followed the gradient poorly.", "The remaining notes are on the crystal's structure and ground state.", "The magnetic order is undecided, since an order that lay near or below parallel spins in rougher runs has no final run on this structure.", "A distortion to a lower symmetry shifts atoms by up to 0.02 Å, which is averaged out in the structure that is given."]}, "run_times": {"this_property": ["r²SCAN single point with electric field gradients (28 atoms, 96 k-points, spin-polarised): 15 min on 16 vCPUs (AMD EPYC).", "r²SCAN single point (28 atoms, 96 k-points, spin-polarised): 17 min on 16 vCPUs (AMD EPYC).", "Together these used 8.4 vCPU-hours."]}}